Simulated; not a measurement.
{"formula": "Ti2NbCu", "space_group": "P4/mmm", "property": "magnetic ground state among collinear orders", "method": {"name": "r²SCAN", "program": "dft", "known_error": "On metals with no moment on V to Ni or in an f shell in our tests, it told rightly whether a magnet has a net moment or is an antiferromagnet in 4 of 7, gave moments to 7 of 18 that have no magnetic order, and made weak magnets' moments several times too large. Its competing phases and elements may have used any of our builds. Put on one zero, their energies agreed within 0.13 meV per atom in nine of ten, but about one magnetic run in fifty ended in another state."}, "notes": ["The moments are spins alone, and a site's is that within a sphere whose radius is about 0.4 of its atom's shortest bond."], "caution": "Some of these results are doubtful; see the notes after them.", "structure": {"cell": {"a": 3.212, "c": 6.161}, "sites": [["Ti", "2g", 0, 0, 0.2567], ["Nb", "1c", 0.5, 0.5, 0], ["Cu", "1d", 0.5, 0.5, 0.5]], "relaxed_in": "r²SCAN", "starting_structure": "a calculated one from the Alexandria database"}, "values": {"magnetic_order": "antiferromagnetic", "kind_of_order_is_decided_in_this_method": true, "net_moment_μB_per_formula_unit": 0.0, "site_moments_μB": {"Ti": [0.5, -0.5]}, "list_of_orders": [{"order": "the ground state's order (spins opposed in all of the Ti–Ti pairs at 3.19 Å)", "energy_meV_per_magnetic_atom": -5.2}, {"order": "no moments", "energy_meV_per_magnetic_atom": 0}]}, "ground_state": {"method": "r²SCAN", "program": "dft", "energy_above_hull_meV_per_atom": 78}, "notes_on_the_results": {"notes": ["By their coarse meshes of k-points, the list's energies can be several meV off.", "Spins are parallel out to 3.00 Å, and opposed in all of the Ti–Ti pairs at 3.16 Å and in all at 3.21 Å. The spins form (111) layers 1.1 Å apart, two up and two down. DFT often gives a metal weak moments that the real one lacks, so this one's may not be real.", "This is the lowest state found from nine collinear starts. The list's distances and energies, per Ti, are from rougher runs with fewer k-points, on the structure relaxed from parallel spins. With the two compared states relaxed and with the full k-points, this state lies 4.6 meV per Ti below the state without moments."]}}